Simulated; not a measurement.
{"formula": "La2Pd4Al3Si", "space_group": "P-4m2", "property": "relaxed structure and formation energy", "method": {"name": "r²SCAN", "program": "dft", "known_error": "On alloys and other crystals with few anions or none in our tests, it missed measured formation enthalpies by 0.05 eV per atom and volumes by 1.5% on average. Its competing phases and elements may have used any of our builds. Put on one zero, their energies agreed within 0.13 meV per atom in nine of ten, but about one magnetic run in fifty ended in another state."}, "notes": ["A learned potential took the relaxation's first steps, and DFT finished it. No distortion of lower symmetry was looked for, except any that an order of spins or orbitals brings, so the crystal may be unstable against one.", "The hull is built from a list of measured and predicted phases of these elements, in the same method. Most of those were relaxed by a learned potential and then loosely by DFT, which in a few left the potential's cell as it was.", "In our tests the cohesive energies of 22 transition metals missed by 0.4 eV per atom on average, and a compound carries its elements' errors in proportion.", "The states at the Fermi level are averaged over about 0.1 eV.", "A label such as Pd1 counts that element's sites, in the structure's order.", "The formation energy is relative to double hcp La, fcc Pd (ferromagnetic in r²SCAN, unlike the real metal; the moments lower that metal by about 10 meV per Pd atom), fcc Al and diamond Si.", "Our list of phases has no other structure of this formula, so none was compared."], "values": {"formation_energy_eV_per_atom": -0.889, "energy_above_hull_meV_per_atom": 39, "cohesive_energy_eV_per_atom": 4.86, "band_gap_eV": 0.0, "states_at_fermi_level_per_eV_per_atom": 0.64, "unenhanced_sommerfeld_coefficient_mJ_per_K2_per_mol_of_atoms": 1.5, "density_g_per_cm3": 6.96, "volume_Å3_per_atom": 19.38, "magnetic_order": "none", "dimensions_of_bonding": 3, "is_polar": false, "nearest_neighbours_Å": {"Pd–Al": 2.52, "Pd–Si": 2.52, "La–Al": 3.3}, "neighbours": {"La": "6 Al (2 at 3.30 and 4 at 3.38 Å), 2 Si at 3.30 Å and 8 Pd (4 at 3.34 and 4 at 3.37 Å)", "Pd1 and Pd2": "4 Al at 2.52 Å, 4 Pd at 3.11 Å and 4 La at 3.37 Å [distorted cuboctahedron]", "Pd3": "3 Al (2 at 2.52 and 1 at 2.56 Å), 2 Si at 2.52 Å and 4 La at 3.34 Å", "Al1": "4 Pd at 2.52 Å, 4 Si at 3.11 Å and 4 La at 3.30 Å", "Al2": "5 Pd (4 at 2.52 and 1 at 2.56 Å) and 4 La at 3.38 Å", "Si": "4 Pd at 2.52 Å, 4 Al at 3.11 Å and 4 La at 3.30 Å"}, "shortest_distances_of_other_pairs_Å": {"Al–Al": 3.96}, "lowest_mixture_of_other_formulas": [{"formula": "LaPd2Al3", "space_group": "P6/mmm", "share_of_atoms": 0.3, "formation_energy_eV_per_atom": -0.877, "structure_is_from": "the Materials Project"}, {"formula": "LaPd3Al2", "space_group": "Pnma", "share_of_atoms": 0.3, "formation_energy_eV_per_atom": -0.915, "structure_is_from": "OQMD"}, {"formula": "LaPdSi", "space_group": "P2_1/c", "share_of_atoms": 0.3, "formation_energy_eV_per_atom": -0.994, "structure_is_from": "the Materials Project"}, {"formula": "PdAl", "space_group": "P2_13", "share_of_atoms": 0.1, "formation_energy_eV_per_atom": -0.926, "structure_is_from": "the Materials Project"}], "energy_above_that_mixture_meV_per_atom": 39}, "structure": {"cell": {"a": 4.392, "c": 10.047}, "sites": [["La", "2g", 0, 0.5, 0.2545], ["Pd", "1a", 0, 0, 0], ["Pd", "1b", 0.5, 0.5, 0], ["Pd", "2g", 0, 0.5, 0.6233], ["Al", "1c", 0.5, 0.5, 0.5], ["Al", "2g", 0, 0.5, 0.8777], ["Si", "1d", 0, 0, 0.5]], "relaxed_in": "r²SCAN", "before_relaxation": {"source": "a calculated one from the Alexandria database", "space_group": "P-4m2", "cell": {"a": 4.37, "c": 10.246}, "sites": [["La", "2g", 0, 0.5, 0.2575], ["Pd", "1a", 0, 0, 0], ["Pd", "1b", 0.5, 0.5, 0], ["Pd", "2g", 0, 0.5, 0.6247], ["Al", "1c", 0.5, 0.5, 0.5], ["Al", "2g", 0, 0.5, 0.8746], ["Si", "1d", 0, 0, 0.5]]}}, "notes_on_the_results": {"notes": ["No lower state came from starting with parallel or opposed spins."]}, "run_times": {"relaxation_and_ground_state": ["The learned potential PET-MAD, first guess at the structure, which DFT may not use (10 atoms): 14 s on 4 vCPUs (AMD EPYC).", "r²SCAN single point, 8 runs (10 atoms): from 10 s (192 k-points, light settings) to 30 s (64 k-points, spin-polarised) on 4 vCPUs (AMD EPYC), summing to 2.6 min.", "r²SCAN single point, 4 runs (20 atoms, spin-polarised, light settings): from 18 s (98 k-points) to 24 s (96 k-points) on 16 vCPUs (AMD EPYC), summing to 84 s.", "r²SCAN relaxation (10 atoms, 196 k-points, 6 steps): 31 s on 4 vCPUs (AMD EPYC).", "r²SCAN relaxation (10 atoms, 486 k-points, 5 steps): 17 s on 16 vCPUs (AMD EPYC).", "r²SCAN single point with band energies (10 atoms, 256 k-points, bands at 126 k-points): 14 s on 16 vCPUs (AMD EPYC).", "Together these used 44 vCPU-minutes."]}}